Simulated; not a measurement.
{"formula": "BaCdGeS4", "space_group": "Fdd2", "property": "band gap", "method": {"name": "HSE06, without phonons or spin–orbit coupling, but for the values that name the coupling", "program": "dft", "known_error": "In our tests on 150 semiconductors to which it gave 1 to 4 eV, HSE06 missed the measured gap by 0.3 eV on average, and was up to about 1 eV too narrow in ionic ones."}, "values": {"band_gap_eV": 3.79, "gap_type": "direct", "valence_top_at": "Γ", "conduction_bottom_at": "Γ", "least_direct_gap_eV": 3.79, "band_gap_with_spin_orbit_eV": 3.76}, "measured": ["Measured: band gap 2.58 eV (orthorhombic)."], "structure": {"cell": {"a": 21.247, "b": 21.713, "c": 12.798}, "sites": [["Ba", "8a", 0, 0, 0], ["Ba", "8a", 0, 0, 0.4887], ["Ba", "16b", 0.0035, 0.2483, 0.9942], ["Cd", "16b", 0.0761, 0.3747, 0.2798], ["Cd", "16b", 0.1123, 0.3762, 0.7503], ["Ge", "16b", 0.0664, 0.1253, 0.2067], ["Ge", "16b", 0.1108, 0.1251, 0.7493], ["S", "16b", 0.0257, 0.3748, 0.6223], ["S", "16b", 0.0349, 0.1235, 0.8661], ["S", "16b", 0.0418, 0.1267, 0.3738], ["S", "16b", 0.0498, 0.3753, 0.0922], ["S", "16b", 0.1143, 0.0443, 0.6422], ["S", "16b", 0.1139, 0.207, 0.6445], ["S", "16b", 0.1175, 0.0432, 0.1462], ["S", "16b", 0.1177, 0.2065, 0.144]], "relaxed_in": "r²SCAN+rVV10", "starting_structure": "a calculated one from the Materials Project"}, "ground_state": {"method": "r²SCAN+rVV10", "program": "dft", "energy_above_hull_meV_per_atom": 0, "band_gap_eV": 3.04, "magnetic_order": "none"}, "notes_on_the_results": {"notes": ["The gap with spin–orbit coupling is HSE06's, less the 0.03 eV that the coupling takes from the gap in r²SCAN on this structure."]}, "run_times": {"this_property": ["HSE06 single point with band energies (56 atoms, 4 k-points, bands at 4 k-points): 2.5 min on 32 vCPUs (AMD EPYC).", "r²SCAN single point, 2 runs (56 atoms): 19 s (2×2×2 k-mesh) and 31 s (3×3×3 k-mesh) on 16 vCPUs (Intel Xeon).", "r²SCAN single point with band energies, 2 runs (56 atoms, 2×2×2 k-mesh): 91 s (bands at 35 k-points) and 1.7 min (bands at 26 k-points) on 16 vCPUs.", "r²SCAN+SOC single point with band energies (56 atoms, 2×2×2 k-mesh, with a search for the band edges over many further k-points): 6.2 min on 16 vCPUs (AMD EPYC).", "Together these used 4.1 vCPU-hours.", "Of these, the runs added for a study of the band edges with spin–orbit coupling (methods run: r²SCAN, r²SCAN+SOC) used 2.7 vCPU-hours.", "A calculation may also rest on runs that weren't added for it."]}}